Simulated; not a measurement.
{"formula": "CuAsO4", "space_group": "C2/c", "property": "spin–orbit splittings at the band edges", "method": {"name": "r²SCAN with spin–orbit coupling", "program": "dft", "known_error": "In our tests on 11 semiconductors with no atom heavier than tellurium, r²SCAN's split-off energies were typically 5% under the measured ones (in Carrier and Wei, arXiv:cond-mat/0403409), while its gaps are usually too narrow, and its spin splittings have had only one test against measurement (Sakano et al., arXiv:1205.3005)."}, "notes": ["The bands, and so the gap, were made self-consistent with spin–orbit coupling, with no atom moved.", "The crystal has an inversion, which with time reversal keeps every level twofold, so no band's spins are split.", "Coordinates of k are in the reciprocal axes of the conventional cell.", "The remaining notes are on the crystal's structure and ground state.", "In our tests on oxides and fluorides of Cu or Ag that is beyond divalent, the gap in r²SCAN was typically 45 to 65% narrower than HSE06's, which may itself be too wide."], "structure": {"cell": {"a": 7.701, "b": 5.89, "c": 7.19, "beta": 96.91}, "sites": [["Cu", "4c", 0.25, 0.25, 0], ["As", "4e", 0, 0.0642, 0.25], ["O", "8f", 0.0277, 0.229, 0.061], ["O", "8f", 0.1932, 0.0771, 0.7918]], "relaxed_in": "r²SCAN", "starting_structure": "a calculated one, made by putting other elements into a structure from the Materials Project or the Crystallography Open Database and relaxing it with the learned potential PET-OMat"}, "values": {"r²SCAN_gap_without_the_coupling_eV": 1.3, "r²SCAN_gap_with_the_coupling_eV": 1.3, "valence_top_at": "zone-boundary point k = (1, 0, 0)", "conduction_bottom_at": "near k = (0.9, 0.02, −0.19)", "valence_spin_splitting_meV": 0, "valence_spin_splitting_coefficient_α_eV_Å": 0, "conduction_spin_splitting_meV": 0, "conduction_spin_splitting_coefficient_α_eV_Å": 0}, "ground_state": {"method": "r²SCAN", "program": "dft", "energy_above_hull_meV_per_atom": 57, "magnetic_order": "none"}, "notes_on_the_results": {"notes": ["Without the coupling, neither edge is a threefold level that lies clear of the other bands, so no split-off energy is given."]}, "run_times": {"this_property": ["r²SCAN+SOC single point with band energies (12 atoms, 64 k-points, with a search for the band edges over many further k-points): 11 s on 16 vCPUs (AMD EPYC)."]}}